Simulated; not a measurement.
{"formula": "WOCl4", "space_group": "I4", "property": "the electronic and static permittivities, Born charges and optical vibrations at Γ", "method": {"name": "the dielectric response, starting from the crystal as relaxed in LDA", "program": "our DFT code", "run_in": "LDA", "as_run": ["Our DFT code calculated the response to a field and the vibrations at Γ by perturbation theory in LDA, for the relaxed crystal. The k-mesh may be coarse for the vibrations. It wasn't refined further, since a small error in their forces would change the static permittivity by under 4%."], "by_quantity": ["birefringence: LDA, of the electrons alone, at long wavelengths; in size", "refractive index: LDA, of the electrons alone, at long wavelengths"], "in_general": "Perturbation theory gives the electronic permittivity and, except in most magnets, the Born charges. Where it can't take the ground state's functional, another stands in. Harmonic vibrations give the ions' part. Against measurements, r²SCAN's electronic permittivity was typically 5% off (HSE06's 2%), at worst 31% high or 66% low, and the top frequency 3%. Across 120 crystals, r²SCAN's static permittivity was typically 4% off below 20, and 21% above. Our DFT code gives the electrons' response and force constants. A repeat uses VASP. Our own scripts take slopes where runs give only forces or Berry phases, impose symmetry and sum rules, find the modes, and apply Gonze and Lee's formulas."}, "notes": ["Our DFT code calculated the response to a field and the vibrations at Γ by perturbation theory in LDA, for the relaxed crystal. The k-mesh may be coarse for the vibrations. It wasn't refined further, since a small error in their forces would change the static permittivity by under 4%."], "structure": {"cell": {"a": 8.16, "c": 3.815}, "sites": [["W", "2a", 0, 0, 0], ["O", "2a", 0, 0, 0.4598], ["Cl", "8c", 0.075, 0.7327, 0.9379]], "relaxed_in": "LDA", "starting_structure": "a measured one from the Crystallography Open Database"}, "values": {"electronic_permittivity": 5.48, "static_permittivity": 8.4, "refractive_index": 2.34, "birefringence": 0.072, "lowest_optical_vibration_at_Γ_in_cm⁻¹": 89, "highest_vibration_at_Γ_without_the_longitudinal_shift_in_cm⁻¹": 757, "highest_vibration_at_Γ_with_the_longitudinal_shift_in_cm⁻¹": 882}, "notes_on_the_results": {"notes": ["Electronic permittivity ε∞, with the ions held: 5.59 in the plane of a and b and 5.25 along c, with a mean of 5.48. Well below the gap and above the vibrations, the mean gives a refractive index of 2.340, and the birefringence is 0.072, with the lower index for a field along c.", "Born charges in e, as means over directions: W +6.77 (principal values +6.23, +6.23 and +7.84), O −2.58 (principal values −6.34, −0.70 and −0.70), Cl −1.05 (principal values −2.34, −0.44 and −0.36). For a shift and a field along c they are +7.84, −6.34 and −0.37.", "Static permittivity, with the ions free and the cell held: 8.08 in the plane of a and b and 9.19 along c, with a mean of 8.45. Of the 2.97 that the ions add to the mean, 0.91 comes from the vibration at 332 cm⁻¹ (kinetic energy 52% O, 25% W and 23% Cl), 0.68 from that at 145 cm⁻¹ (59% Cl and 41% W) and 0.62 from that at 757 cm⁻¹ (95% O). The lowest vibration that adds 0.1 or more is at 130 cm⁻¹ (90% Cl), and adds 0.17. The polar vibrations' mean frequency, weighted by what each adds and taken over inverse squares, is 206 cm⁻¹.", "Optical vibrations at Γ, without the longitudinal shift, in cm⁻¹: 89*, 110, 130* (×2), 140* (×2), 145*, 209, 330, 332* (×2), 365* (×2), 396*, 757*. Those marked * are infrared-active. The lowest one's kinetic energy is 100% Cl, and the highest one's 95% O. With the field that a long polar wave brings, the highest frequency in any direction is 882 cm⁻¹."]}, "run_times": {"this_calculation": ["Our DFT code, LDA DFPT Γ-point phonons, permittivity and Born charges with their ground state (6 atoms, 160 k-points, further k-points of its own for the field's response): 11 s on 16 vCPUs (AMD EPYC)."]}}